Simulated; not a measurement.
{"material": "amorphous Ge₂₀Te₇₄Se₆", "nominal_atomic_percent": {"Ge": 20.0, "Se": 6.0, "Te": 74.0}, "how_its_cells_were_made": "A learned potential (a NEP) cooled 6 melts of about 100 atoms (starting temperature 1200 K) at 0.7 K/ps, under 0.3 GPa, and another, PET-MAD, annealed them. VASP, in r²SCAN+rVV10 without spin, then relaxed each glass's atoms and volume at 0 K. The melts were cooled under a load, which was chosen to bring six trial glasses near their measured densities. So fast a quench leaves more disorder than a real glass has, and the composition may really crystallise or unmix.", "cell": "Number 1 of 6. One cell's values scatter about the glass's.", "atoms_in_the_cell": {"Ge": 20, "Se": 6, "Te": 74}, "structure": {"method": "A learned potential's quench, last relaxed in r²SCAN+rVV10 by our DFT code.", "cubic_cell_side_angstrom": 15.202, "positions_angstrom": {"Ge": [[4.47, 6.29, 14.85], [10.16, 1.67, 1.49], [3.62, 11.05, 8.37], [12.61, 13.58, 2.0], [3.35, 8.18, 11.54], [11.16, 13.92, 4.62], [6.37, 6.38, 13.25], [12.23, 12.89, 8.03], [12.25, 2.71, 13.4], [7.43, 8.62, 0.89], [15.1, 10.49, 7.61], [3.51, 13.62, 7.83], [1.05, 4.92, 11.86], [9.1, 0.67, 7.32], [3.69, 12.52, 15.18], [15.05, 8.06, 10.38], [12.08, 0.6, 10.03], [10.26, 4.13, 1.49], [2.13, 2.0, 7.94], [12.88, 11.72, 10.31]], "Se": [[14.14, 6.08, 11.3], [10.22, 13.24, 1.31], [2.05, 7.62, 9.63], [7.92, 8.08, 13.82], [13.87, 8.55, 8.37], [7.7, 1.89, 4.48]], "Te": [[5.12, 7.68, 1.76], [7.44, 4.01, 13.25], [13.34, 11.59, 6.0], [12.51, 8.39, 13.23], [13.97, 10.27, 2.1], [5.2, 14.58, 0.54], [14.8, 9.72, 12.39], [6.53, 10.7, 4.06], [10.85, 4.88, 14.25], [6.47, 14.31, 12.04], [6.63, 12.7, 9.65], [5.99, 10.93, 7.02], [2.29, 0.0, 9.58], [9.79, 9.97, 10.5], [4.13, 3.71, 8.65], [5.46, 6.83, 10.87], [11.53, 5.61, 6.85], [9.42, 3.98, 5.44], [3.61, 10.76, 11.62], [6.4, 2.73, 2.36], [7.12, 11.2, 1.17], [12.65, 1.01, 0.8], [8.54, 1.21, 14.73], [13.1, 14.06, 11.72], [1.3, 9.63, 1.2], [10.5, 11.53, 3.32], [2.3, 7.28, 13.78], [2.09, 10.27, 6.22], [8.42, 12.93, 13.32], [10.51, 14.86, 13.37], [6.24, 13.47, 4.53], [9.03, 15.07, 3.08], [5.68, 15.19, 7.34], [4.21, 3.96, 3.93], [4.01, 3.76, 0.24], [13.75, 5.86, 1.0], [9.55, 7.85, 2.18], [6.74, 4.18, 7.16], [1.87, 1.29, 5.46], [11.34, 1.85, 6.35], [9.79, 13.27, 6.94], [1.14, 0.21, 14.88], [2.74, 11.79, 2.34], [14.89, 3.56, 13.89], [4.91, 2.94, 12.94], [2.3, 5.68, 5.73], [6.87, 8.34, 7.66], [9.83, 4.0, 9.82], [4.14, 14.58, 3.09], [7.07, 10.25, 10.83], [1.86, 13.7, 5.75], [13.19, 11.86, 0.02], [10.4, 6.67, 9.2], [1.7, 13.07, 13.56], [1.68, 7.64, 3.63], [5.65, 5.93, 5.27], [1.12, 5.51, 1.92], [14.32, 1.67, 3.0], [10.82, 10.56, 13.08], [0.58, 14.58, 2.33], [10.49, 9.64, 5.97], [12.53, 3.17, 10.61], [9.49, 0.56, 9.98], [12.15, 7.68, 5.04], [0.24, 12.16, 9.52], [0.22, 2.08, 11.53], [13.32, 0.12, 7.76], [15.0, 4.48, 5.85], [5.86, 1.71, 9.56], [8.05, 5.34, 2.11], [5.17, 10.71, 14.08], [0.21, 3.73, 8.48], [12.32, 4.58, 3.07], [8.21, 8.05, 5.19]]}}, "density": {"method": "The volume that VASP's r²SCAN+rVV10 gave after the learned potential's quench.", "known_error": "It was about 4% under the measured density in 32 chalcogenide glasses and films.", "g_per_cm3": 5.37}, "thermal_conductivity": {"method": "Calculated by the harmonic theory of Allen and Feldman, in r²SCAN+rVV10 without spin, by our plane-wave PAW DFT code. That relaxed the cell's atoms again at its volume, to 0.003 eV/Å, and found its force constants by perturbation theory, at 300 eV and Γ. They were interpolated to 4×4×4 wavevectors, with the long-ranged forces of the Born charges. A mode's diffusivity sums its couplings to the others by the heat flux, and we gave that sum's delta function a Gaussian's standard deviation of 0.27 meV, which is four spacings of the lower half of the modes. The modes have Bose–Einstein statistics, and the structure is frozen at every temperature. Anharmonicity, the long free paths of sound waves, any electrons' heat and a film's interfaces are left out.", "known_error": "It usually reads low, and it failed its check on changes. For about 35 chalcogenide glasses and films at room temperature, it gave a median of about 0.75 of the measured value, and 0.6 to 1.15 for eight in ten. Most bulk selenides read about 0.7, as did Ge₂Sb₂Te₅, the best-measured film, while one laboratory's films and two Te-rich glasses mostly read high. It followed the changes among bulk Ge–Ga–Se glasses, but among like tellurides it did worse than assuming none. Other temperatures are unchecked, and many such glasses soften or crystallise below 600 K.", "at_300_k_w_per_m_k": 0.124, "along_x_y_and_z_at_300_k_w_per_m_k": [0.119, 0.128, 0.124], "by_temperature_w_per_m_k": {"100 K": 0.117, "150 K": 0.121, "200 K": 0.122, "250 K": 0.123, "300 K": 0.124, "400 K": 0.124, "500 K": 0.124, "600 K": 0.124}}, "dielectric_response": {"method": "Perturbation theory in r²SCAN+rVV10 by our DFT code, on one shifted k-point, with the ions' part from the harmonic modes at Γ. One soft mode can dominate that part in a cell.", "known_error": "These weren't checked against measurements, and defect levels in a quenched cell's gap can inflate them. In 99 chalcogenide cells the electronic constant was a median 6% above that of a method in VASP, and the static one 9%. In this cell, the program warned that the k-points may be too few for this response.", "electronic_dielectric_constant": 17.0, "static_dielectric_constant": 39.2, "mean_born_charges_e": {"Ge": 2.06, "Se": -2.05, "Te": -0.39}}, "run_times": ["r²SCAN+rVV10 relaxation, perturbation theory with a field and Allen–Feldman sums in our DFT code (100 atoms): 3,343 s on 16 vCPUs (AMD EPYC)."]}